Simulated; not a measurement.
{"formula": "C2H11N9O8", "space_group": "Cc", "property": "relaxed structure and formation energy", "method": {"name": "r²SCAN+rVV10", "program": "dft", "known_error": "On molecular and organic crystals with hydrogen in our tests, none with a Hubbard U, it put 14 formation energies 0.1 eV per atom below their measured enthalpies, and made volumes 5% too small, on average. Its competing phases and elements may have used any of our builds. Put on one zero, their energies agreed within 0.13 meV per atom in nine of ten, but about one magnetic run in fifty ended in another state."}, "notes": ["The hull is built from a list of measured and predicted phases of these elements, in the same method. Most of those were relaxed by a learned potential and then loosely by DFT, which in a few left the potential's cell as it was.", "The formation energy leaves out zero-point energy, which matters with so much hydrogen, and in our tests those of compounds rich in N–H bonds lay 0.06 to 0.19 eV per atom below their measured enthalpies.", "The cohesive energy is relative to free atoms, and not to free molecules.", "An organic compound can lie far above the hull and still keep, since its bonds change only over high barriers.", "The groups are judged by their atoms' distances, and leave out bonds to metals.", "A label such as C1 counts that element's sites, in the structure's order.", "The formation energy is relative to graphite, H₂ molecules, O₂ molecules and N₂ molecules.", "Our list of phases has no other structure of this formula, so none was compared.", "In a crystal of molecules, the gap in r²SCAN+rVV10 was typically 35 to 45% narrower than by G₀W₀ in our tests."], "structure": {"cell": {"a": 12.892, "b": 6.548, "c": 13.777, "beta": 116.66}, "sites": [["C", "4a", 0, 0.0956, 0], ["C", "4a", 0.2308, 0.2102, 0.5605], ["H", "4a", 0.0086, 0.0034, 0.1456], ["H", "4a", 0.0181, 0.2021, 0.871], ["H", "4a", 0.0857, 0.3558, 0.5394], ["H", "4a", 0.1331, 0.2609, 0.9974], ["H", "4a", 0.0996, 0.3169, 0.4193], ["H", "4a", 0.126, 0.1468, 0.1526], ["H", "4a", 0.2296, 0.2597, 0.7061], ["H", "4a", 0.3529, 0.1329, 0.7116], ["H", "4a", 0.358, 0.4275, 0.9757], ["H", "4a", 0.3807, 0.0609, 0.5686], ["H", "4a", 0.3538, 0.4573, 0.3593], ["O", "4a", 0.0053, 0.4631, 0.2762], ["O", "4a", 0.0164, 0.4506, 0.6291], ["O", "4a", 0.155, 0.3691, 0.7871], ["O", "4a", 0.1677, 0.1232, 0.344], ["O", "4a", 0.2708, 0.3131, 0.2163], ["O", "4a", 0.2938, 0.3183, 0.0695], ["O", "4a", 0.3348, 0.0267, 0.895], ["O", "4a", 0.4355, 0.4063, 0.2242], ["N", "4a", 0.0504, 0.0733, 0.1072], ["N", "4a", 0.0516, 0.2053, 0.953], ["N", "4a", 0.0601, 0.4523, 0.7316], ["N", "4a", 0.1302, 0.2968, 0.5006], ["N", "4a", 0.2638, 0.0705, 0.4116], ["N", "4a", 0.2748, 0.2017, 0.6673], ["N", "4a", 0.2998, 0.1246, 0.5186], ["N", "4a", 0.3334, 0.3452, 0.1701], ["N", "4a", 0.398, 0.4929, 0.4392]], "relaxed_in": "r²SCAN+rVV10", "before_relaxation": {"source": "a measured one from the Crystallography Open Database", "space_group": "Cc", "cell": {"a": 12.734, "b": 6.91, "c": 13.785, "beta": 115.62}, "sites": [["C", "4a", 0, 0.1042, 0], ["C", "4a", 0.2341, 0.2016, 0.5603], ["H", "4a", 0.0124, 0.029, 0.137], ["H", "4a", 0.0194, 0.216, 0.882], ["H", "4a", 0.0974, 0.338, 0.534], ["H", "4a", 0.1094, 0.251, 0.987], ["H", "4a", 0.1114, 0.294, 0.442], ["H", "4a", 0.1144, 0.144, 0.139], ["H", "4a", 0.2364, 0.259, 0.694], ["H", "4a", 0.3364, 0.134, 0.702], ["H", "4a", 0.3624, 0.451, 0.967], ["H", "4a", 0.3644, 0.05, 0.561], ["H", "4a", 0.3664, 0.46, 0.372], ["O", "4a", 0.0093, 0.4623, 0.2759], ["O", "4a", 0.0202, 0.4497, 0.6291], ["O", "4a", 0.1589, 0.3741, 0.7853], ["O", "4a", 0.1699, 0.1104, 0.3461], ["O", "4a", 0.2736, 0.2982, 0.2178], ["O", "4a", 0.2926, 0.3303, 0.0701], ["O", "4a", 0.3351, 0.0406, 0.8952], ["O", "4a", 0.4365, 0.4014, 0.2236], ["N", "4a", 0.0496, 0.0827, 0.1059], ["N", "4a", 0.051, 0.2099, 0.9527], ["N", "4a", 0.0636, 0.4541, 0.7311], ["N", "4a", 0.1343, 0.2848, 0.5013], ["N", "4a", 0.265, 0.0572, 0.4125], ["N", "4a", 0.2782, 0.2023, 0.6661], ["N", "4a", 0.301, 0.1096, 0.5185], ["N", "4a", 0.3338, 0.3432, 0.1705], ["N", "4a", 0.3981, 0.4802, 0.4412]]}}, "values": {"formation_energy_eV_per_atom": -0.403, "energy_above_hull_meV_per_atom": 390, "cohesive_energy_eV_per_atom": 3.97, "band_gap_eV": 3.39, "gap_is_direct": false, "least_direct_gap_eV": 3.42, "density_g_per_cm3": 1.85, "volume_Å3_per_atom": 8.66, "magnetic_order": "none", "covalent_groups_of_non_metals_per_formula_unit": {"CH6N3": 1, "CH5N4O2": 1, "NO3": 2}, "dimensions_of_bonding": 0, "is_polar": true, "nearest_neighbours_Å": {"H–N": 1.01, "O–N": 1.22, "C–N": 1.31}, "neighbours": {"C1 and C2": "3 N at 1.31 to 1.38 Å", "H1, H2, H3, H4, H6, H7, H8 and H9": "1 N at 1.01 to 1.02 Å, facing 1 O at 1.84 to 1.99 Å (N–H···O 158 to 176°)", "H5 and H11": "1 N at 1.01 Å, facing 1 O at 2.01 to 2.03 Å (N–H···O 154 to 165°)", "H10": "1 N at 1.05 Å, facing 1 O at 1.72 Å (N–H···O 169°)", "O1, O2, O3, O4, O5, O6, O7 and O8": "1 N at 1.22 to 1.26 Å", "N1, N2, N4, N6 and N9": "2 H at 1.01 to 1.02 Å (119 to 120° apart) and 1 C at 1.31 to 1.33 Å", "N3 and N8": "3 O at 1.24 to 1.26 Å", "N5": "2 O at 1.22 Å (127° apart) and 1 N at 1.38 Å", "N7": "1 H at 1.05 Å, 1 C at 1.38 Å and 1 N at 1.38 Å (C–N–N 126°)"}, "lowest_mixture_of_other_formulas": [{"formula": "NH4HCO3", "space_group": "Pccn", "share_of_atoms": 0.333, "formation_energy_eV_per_atom": -0.965, "structure_is_from": "the Materials Project"}, {"formula": "H2O", "space_group": "R-3", "share_of_atoms": 0.3, "formation_energy_eV_per_atom": -1.067, "structure_is_from": "the Materials Project"}, {"formula": "N2", "space_group": "P4_2/mnm", "share_of_atoms": 0.267, "formation_energy_eV_per_atom": -0.047, "structure_is_from": "the Materials Project"}, {"formula": "CO2", "space_group": "Pa-3", "share_of_atoms": 0.1, "formation_energy_eV_per_atom": -1.384, "structure_is_from": "the Materials Project"}], "energy_above_that_mixture_meV_per_atom": 390}, "measured": ["Measured at 100 K: a = 12.734 Å, b = 6.910 Å, c = 13.785 Å and β = 115.62° (Steinhauser et al., Acta Crystallographica E, 2007; COD 2214343). The relaxed volume is 5.0% smaller. In the measured cell, the relaxed fractional coordinates put every atom but H within 0.11 Å of its measured place, and every H within 0.33 Å. A measured place of H is often rough, above all where it was found with X-rays, which hardly see H and put it too near the atom that it is bonded to.", "Measured: volume 9.11 Å³/atom (100 K, diffraction)."], "notes_on_the_results": {"notes": ["DFT reaches this structure both by itself and after a learned potential has taken the relaxation's first steps. No distortion of lower symmetry was looked for, except any that an order of spins or orbitals brings, so the crystal may be unstable against one.", "The strongest bonds, judged by their lengths, form separate CH₅O₂N₄, CH₆N₃ and NO₃ groups, and the shortest contact between those is H–O at 1.72 Å. Between atoms other than H it is O–N at 2.76 Å.", "The relaxed crystal is itself among the listed phases, and the Materials Project or the COD lists a sample in its space group.", "No moments survive from a start with parallel spins.", "The band gap is indirect, from Γ to the zone-boundary point k = (1, 0, 0). The least direct gap lies at Γ. Here k is in the reciprocal axes of the conventional cell."]}, "run_times": {"relaxation_and_ground_state": ["The learned potential PET-MAD, first guess at the structure, which DFT may not use (60 atoms): 31 s on 4 vCPUs (AMD EPYC).", "r²SCAN+rVV10 single point, 2 runs (60 atoms, 25 k-points, spin-polarised): 22 to 30 s each on 16 vCPUs (AMD EPYC).", "r²SCAN+rVV10 relaxation, 5 runs (60 atoms): from 15 s (25 k-points, 2 steps) to 40 s (25 k-points, 12 steps) on 16 vCPUs (AMD EPYC), summing to 2.1 min.", "r²SCAN+rVV10 single point with band energies, 2 runs (60 atoms, 25 k-points): 20 s (bands at 19 k-points) and 36 s (bands at 64 k-points) on 16 vCPUs (AMD EPYC).", "Together these used 65 vCPU-minutes."]}}